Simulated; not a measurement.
{"step": "BHOC(CH3)(CHC(CH3)(O))* → acac* + BH*", "abbreviations": {"acac": "acetylacetonate, C5H7O2"}, "face": "Ir(111)", "about": "Part of a network of reactions for the thermal atomic layer deposition of Ir on itself. The slab was cut from the crystal at rev-vdW-DF2's lattice (a = 3.859 Å), and is 11.1 Å thick, with its lowest 67% of atoms held. In rev-vdW-DF2's tests of this slab with Cl, CO and an adatom, a finer k-mesh than the energies' moved an energy of adsorption by up to 0.02 eV (1.0%), a wider cell (where the site was the same) by 0.05 eV (2.3%), and more held layers by 0.06 eV (2.9%), where the percentages are of those energies' mean size.", "method": "Plane-wave PAW DFT in our DFT code. rev-vdW-DF2 made the structures and vibrations, from starts that learned potentials proposed, and r²SCAN+rVV10, optB88-vdW and RPBE are single points on those structures. optB88-vdW is close kin to rev-vdW-DF2, so their agreement shows little, and RPBE has no dispersion, so it binds large fragments too weakly. A star marks what is adsorbed. Each fragment is alone in its cell on a clean face, where a film that grows is crowded and rough. Energies are electronic, with no zero-point energy unless they say so. The slab is Ir96, with its lowest 64 atoms held, in a cell of 1.03 nm² by 30 Å, with a dipole correction. Its k-mesh is 2×2 shifted for structures and 3×3 shifted for energies, which are extrapolated from a Gaussian smearing of 0.2 eV. Each energy had a search for lower electronic states. rev-vdW-DF2's also tested for a magnet, and the other methods have spin only where it found one. Wavenumbers are with the slab held still, so by the reduced mass the stretch of a bond to one of its atoms is too low, by up to about half where that atom is much the lighter. Reactants and products are each at their lowest found, and apart, from runs that aren't among those timed here. Atoms count as bonded within 1.22 times the sum of their covalent radii plus 0.1 Å, and hollows of different stacking aren't told apart.", "search": "The learned potential PET-MAD began 18 scans and 40 guesses with the bonds half made, and refined the lowest, which it also tried at 24 other places. Another learned potential climbed from 32 copies of the lowest tops. DFT tried 3 of the lowest paths, and a lower one may exist. Moves between sites and conformers are taken to be faster than the step. One calculator jumped between all these structures, which is the likely cause of any warning on its trajectory's energy.", "known_errors": ["Against 15 barriers of small molecules on Ru, Rh, Ir and NiAl, derived from measurements (three are those of functionals that match molecular beams, one of them RPBE), the mean absolute error was 0.41 eV (46% of the mean size) in rev-vdW-DF2, 0.50 (55%) in r²SCAN+rVV10, 0.35 (39%) in optB88-vdW and 0.16 (18%) in RPBE. On average rev-vdW-DF2 put the 7 from the gas 0.56 eV (77%) too low, the 5 splittings on the surface 0.29 eV (31%) too low and the 3 recombinations 0.28 eV (22%) too high. In rev-vdW-DF2, 29 differences between them of over 0.2 eV (0.87 on average) were 58% off, and 86% had the right sign. So rev-vdW-DF2 missed our pass mark (0.2 eV and 25%, with differences under 50% off and 85% right in sign). RPBE met it. Trends between faces are barely tested. No measured case had a halogen, a precursor or a large ligand, or was on Mo or a silicide.", "A random 162 steps were searched again on PET-MAD alone, about three times as hard and from another seed. In rev-vdW-DF2 its top was over 0.1 eV lower (about 14% of a typical barrier) in 24, and that much higher in 11. Only 10 of the lower ones were converged saddles that lead to the products, and those were at most 0.5 eV lower.", "As a test of the program alone, VASP made r²SCAN+rVV10 single points on the same structures for 1099 steps of smaller fragments without spin. Its barriers differed from our DFT code's by a mean 0.004 eV (0.6% of their mean size), and by at most 0.03."], "outcome": "The top is a saddle that was converged on DFT's forces, with a negative curvature along its mode. DFT relaxations from its two sides gave the structures before and after it. Those could stop at 0.05 eV/Å, so either may be a shelf and no true minimum.", "top_above_the_reactants_eV": {"rev-vdW-DF2": 0.7, "r²SCAN+rVV10": 0.69, "optB88-vdW": 0.78, "RPBE": 0.65, "range": "0.13 eV, 18% of their mean size (0.09 eV without RPBE)"}, "reaction_energy_eV": {"rev-vdW-DF2": 0.06, "r²SCAN+rVV10": -0.02, "optB88-vdW": 0.16, "RPBE": -0.04, "range": "0.20 eV, of values near zero (0.18 eV without RPBE)", "signs": "differ, but only by RPBE's"}, "rates": {"about": "By transition-state theory, at kT/h over the highest in free energy of the top and the two sides, with no tunnelling, diffusion or count of equivalent paths. Where two fragments meet, a constant is per site, and is to be multiplied by both coverages. The adsorbate's atoms vibrate harmonically on a rigid slab, with imaginary modes and those under 50 cm⁻¹ raised to that, which understates the entropy of what is loosely bound.", "°C": [200, 300, 400], "forward": {"rev-vdW-DF2_zero_point_change_to_the_top_eV": -0.07, "rev-vdW-DF2_prefactor_over_the_top_at_300_°C_per_s": "5.3e+12", "log10_rate_constant_per_s": {"rev-vdW-DF2": [5.9, 7.2, 8.0], "r²SCAN+rVV10": [6.1, 7.3, 8.1], "optB88-vdW": [5.1, 6.5, 7.5], "RPBE": [6.5, 7.6, 8.5], "range": [1.4, 1.1, 1.0], "range_without_RPBE": [1.0, 0.8, 0.6]}}, "backward": {"rev-vdW-DF2_zero_point_change_to_the_top_eV": -0.01, "rev-vdW-DF2_prefactor_over_the_top_at_300_°C_per_s": "6.9e+12", "log10_rate_constant_per_s": {"rev-vdW-DF2": [6.1, 7.3, 8.1], "r²SCAN+rVV10": [5.4, 6.7, 7.6], "optB88-vdW": [6.3, 7.5, 8.3], "RPBE": [5.6, 6.9, 7.8], "range": [0.9, 0.8, 0.7], "range_without_RPBE": [0.9, 0.8, 0.7]}}}, "in_rev-vdW-DF2": {"apart": {"BHOC(CH3)(CHC(CH3)(O))*": "B to 1 Ir; C to 1 Ir (×2); O to 1 Ir", "BH*": "B to 3 Ir", "acac*": "O to 1 Ir (×2); C to 1 Ir (×2)"}, "along_the_path": {"before": {"eV_against_the_top_on_the_structures_mesh": -0.5, "parting_B1–O3_Å": 1.45, "bonded": "B to 3 Ir; O to 1 Ir (×2); C to 1 Ir (×2)"}, "top": {"eV_against_the_top_on_the_structures_mesh": 0.0, "parting_B1–O3_Å": 2.19, "bonded": "B to 2 Ir; O to 1 Ir (×2); C to 1 Ir (×2)"}, "after": {"eV_against_the_top_on_the_structures_mesh": -0.38, "parting_B1–O3_Å": 3.11, "bonded": "B to 3 Ir; O to 1 Ir (×2); C to 1 Ir (×2)"}}, "at_the_top": {"bonds_to_the_slab_Å": {"B1–Ir(s)": [2.05, 2.08], "O3–Ir(s)": [2.05], "C4–Ir(s)": [2.23], "C9–Ir(s)": [2.1], "O16–Ir(s)": [2.12]}, "own_bonds_Å": {"B1–H2": 1.2, "O3–C4": 1.4, "C4–C5": 1.52, "C4–C9": 1.55, "C9–C11": 1.5, "C11–C12": 1.5, "C11–O16": 1.25}, "bader_charge_e": -0.17, "bader_charges_e": {"B1": 0.98, "O3": -0.96, "C4": 0.44, "C5": 0.03, "C9": -0.11, "C11": 0.86, "C12": 0.01, "O16": -1.05}, "work_function_eV": {"clean": 5.75, "with_it": 4.53}, "d_band_centre_of_the_bonded_atoms_when_clean_eV": -2.13, "largest_move_of_a_slab_atom_Å": 0.16, "wavenumbers_cm-1": "225i 55 93 121 143 171 208 232 238 246 287 349 374 385 438 548 564 584 590 626 674 724 780 843 882 947 977 987 1011 1084 1101 1163 1257 1330 1339 1398 1408 1413 1426 1532 2573 2908 2942 2962 2998 3005 3038 3063", "structure_Å": "B1 0.00 0.00 1.61; H2 -0.25 -0.09 2.78; O3 2.01 0.79 2.00; C4 3.15 -0.01 2.07; C5 3.08 -1.03 3.19; H6 2.23 -1.71 3.04; H7 2.94 -0.51 4.16; H8 4.00 -1.63 3.23; C9 4.36 0.96 2.08; H10 5.20 0.49 2.61; C11 4.00 2.25 2.75; C12 4.22 2.37 4.22; H13 3.80 3.30 4.61; H14 5.31 2.35 4.41; H15 3.80 1.50 4.74; O16 3.54 3.27 2.17; Ir(s) 0.58 -1.21 0.06; Ir(s) -0.78 1.22 0.11; Ir(s) 1.93 1.21 0.00; Ir(s) 3.34 -1.13 0.15; Ir(s) 4.75 1.19 0.03; Ir(s) 3.34 3.56 0.07"}}, "run_times": ["a search for a fragment's poses with the learned potential PET-MAD (112 atoms): 1,118 s on 16 vCPUs (AMD EPYC).", "a search for a step's saddles with the learned potential PET-MAD (112 atoms): 2,471 s on 16 vCPUs (AMD EPYC).", "rev-vdW-DF2 search for a saddle and its ends in our DFT code, with the learned potential PET-MAD choosing the steps, 2 runs (112 atoms): 876 to 1,595 s each on 16 vCPUs (AMD EPYC).", "rev-vdW-DF2 relaxation of a slab in our DFT code (96 atoms): 58 s on 16 vCPUs (AMD EPYC).", "rev-vdW-DF2 single point on a slab in our DFT code, with a search for lower electronic states, 3 runs (96 to 112 atoms): 37 to 749 s each on 16 vCPUs (AMD EPYC).", "r²SCAN+rVV10 single point on a slab in our DFT code, with a search for lower electronic states, 2 runs (96 to 112 atoms): 276 to 505 s each on 16 vCPUs (AMD EPYC).", "optB88-vdW single point on a slab in our DFT code, with a search for lower electronic states, 2 runs (96 to 112 atoms): 70 to 127 s each on 16 vCPUs (AMD EPYC).", "RPBE single point on a slab in our DFT code, with a search for lower electronic states, 2 runs (96 to 112 atoms): 52 to 114 s each on 16 vCPUs (AMD EPYC).", "searches for saddles and their ends with a learned potential, and not DFT (112 atoms): 35 s on one shared H100.", "rev-vdW-DF2 force constants of an adsorbate by finite differences in our DFT code, 3 runs (112 atoms): 1,080 to 1,482 s each on 16 vCPUs (AMD EPYC)."]}